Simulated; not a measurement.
{"formula": "ZnGa2TeS3", "space_group": "P1", "property": "large polarons", "method": {"name": "r²SCAN, by Fröhlich's model and Feynman's solution of it, from the band masses, the Born charges and the vibrations at Γ", "program": "dft", "known_error": "In our tests on six simple semiconductors and halides, the electrons' coupling lay within 20% of the value that follows from measurements in five (listed by Devreese, arXiv:cond-mat/0004497) and was half of it in CuCl (whose measured phonon we took from memory), and holes, edges of d or f bands and compounds of Pb, Bi or Po weren't tested."}, "notes": ["Spin–orbit coupling is left out. Where an edge is made of the levels of Te, other than s levels, it can change that carrier's mass severalfold, and the other values change with the mass.", "Masses are in electron masses, at the polar phonons' energy from each band edge, and α is the Fröhlich coupling. The model leaves out short-range forces, which can trap a carrier whatever its α.", "Here k is in the reciprocal vectors of the cell that is given.", "The remaining notes are on the crystal's structure and ground state.", "The gap in r²SCAN is typically 20 to 30% too narrow, by our tests."], "structure": {"cell": {"a": 5.481, "b": 5.557, "c": 6.489, "alpha": 112.6, "beta": 112.85, "gamma": 92.03}, "sites": [["Zn", "1a", 0, 0, 0], ["Ga", "1a", 0.5234, 0.4839, 0.0059], ["Ga", "1a", 0.7853, 0.2654, 0.5238], ["Te", "1a", 0.3832, 0.8587, 0.2974], ["S", "1a", 0.1449, 0.1357, 0.7565], ["S", "1a", 0.6459, 0.6112, 0.7554], ["S", "1a", 0.8855, 0.3678, 0.2513]], "relaxed_in": "r²SCAN", "starting_structure": "a calculated one from the Open Quantum Materials Database"}, "values": {"electron_frohlich_coupling": 0.498, "electron_polaron_binding_meV": 18, "electron_polaron_mass_m_e": 0.25, "hole_frohlich_coupling": 0.98, "hole_polaron_binding_meV": 35, "hole_polaron_mass_m_e": 0.8, "mean_longitudinal_polar_phonon_meV": 36}, "ground_state": {"method": "r²SCAN", "program": "dft", "energy_above_hull_meV_per_atom": 31, "magnetic_order": "none"}, "notes_on_the_results": {"notes": ["ε∞ is 6.35 and ε₀ is 9.56, and 1/ε∞ − 1/ε₀, as a mean over directions, is 0.0529. The longitudinal polar modes that screen most lie between 20 and 46 meV.", "Electrons, at Γ: the conductivity mass is 0.23, and α uses ⟨√m⟩² = 0.23. Summed over the polar modes, α is 0.50, and with a mean phonon of 36 meV the length √(ħ/2mω) is 21.6 Å. The polaron is bound by 18.1 meV, and its mass is 0.25. Another valley at the zone-boundary point k = (0.5, 0.5, −0.5), 0.12 eV further from the gap, is left out.", "Holes, at Γ: the conductivity mass is 0.60, and α uses ⟨√m⟩² = 0.85. Summed over the polar modes, α is 0.98, and with a mean phonon of 36 meV the length √(ħ/2mω) is 11.3 Å. The polaron is bound by 35.3 meV, and its mass is 0.80. With the band's anisotropy, the coupling adds to the polaron's mass, to first order, as α = 1.58 would in a round band. By direction and band, the masses run from about 0.17 to 9.5 or more, so one mass stands for them only roughly.", "Each band within 0.12 eV of an edge is calculated out to 0.4 Å⁻¹ from it, and interpolated smoothly between the calculated directions. The conductivity mass is from the carriers' mean squared speed in those bands, by Boltzmann's weights. Their kT is set to two fifths of the phonons' energy, so that a parabolic band's current would be carried at that energy.", "For the coupling and the range of masses, a band is taken as a parabola in each direction, which understates α and the polaron's mass where it flattens further out. Where it doesn't reach the phonons' energy, the parabola is fitted where it comes nearest to that, and is rough. In the coupling, a split-off band counts by its Boltzmann factor at 300 K, or is left out if it's over 0.04 eV away and flat in some direction. A polaron's mass is the conductivity mass times the factor that Feynman's whole solution gives for the ellipsoid that best fits its band."]}, "run_times": {"this_property": ["r²SCAN DFPT Γ-point phonons, permittivity and Born charges with their ground state (7 atoms, 100 k-points, further k-points of its own for the field's response): 55 s on 16 vCPUs (AMD EPYC).", "r²SCAN single point with band energies (7 atoms, 64 k-points, bands at 189 k-points): 11 s on 16 vCPUs (AMD EPYC).", "r²SCAN single point with band energies, 5 runs (7 atoms, 64 k-points): from 11 s (bands at 15 k-points) to 15 s (bands at 22 k-points) on 4 vCPUs (AMD EPYC), summing to 65 s.", "r²SCAN single point with band energies, 4 runs (7 atoms, 64 k-points): from 13 s (bands at 15 k-points) to 85 s (bands at 190 k-points) on 4 vCPUs (Intel Xeon), summing to 2.4 min.", "Together these used 32 vCPU-minutes."]}}